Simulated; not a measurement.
{"series": "A molecule breaks one of a surface atom's bonds (the etchant: CH₂F₂; the proton's relay: none; the atom's end groups: F₃; the atom's bonds to the solid: 1; the earlier steps: 2 × HF; the kind of bond: one to the solid)", "what_changes": "the surface and its site", "about": "These values are gathered from the members' own records, and the series may have further members that aren't given here. A pair of members is compared in the methods that have both. The methods disagree on it if two put it in opposite orders, each by more than any stated margin, and it's otherwise too close to tell if one is within that margin. Signs are counted likewise. A percentage is null where the mean size is within the margin. Agreement between methods doesn't show that they're right.", "quantities": [{"quantity": "the barrier from the lowest earlier minimum on the surface to the saddle, in eV", "methods_and_checks": ["Plane-wave PAW DFT on slabs in VASP 6.6.1, with no zero-point terms. A learned potential proposed the structures, r²SCAN+rVV10 converged them, and any other method is a single point on those. Where 17 saddles from the same search were set against experiments, mostly for small molecules on silicon and metals, r²SCAN+rVV10's energy from the gas was off by 0.38 eV on average (70% of their mean size), and too low in 16. Against seven measured activation energies of eliminations from silanes, halodisilanes and germanes in the gas, r²SCAN+rVV10 with zero-point terms was off by 0.18 eV on average (8%), and missed our mark on the changes between like reactions (0.28 eV off, or about 100% of their mean size). On those molecules ωB97M-V (7%) and CCSD(T) (5%) met our marks. The highest step of one atom's removal didn't predict the measured activation energies of eight whole etches of Si and SiO₂, and missed our mark. Three of those, all by halogens or their atoms, had a stage for which no path to a stable product was found, and the other five were off by 0.8 eV on average (about 80%). These checks, and any counts of repeated searches, are from calculations in our DFT code, another code. The quickest 26 of 28 steps that were searched afresh in both codes had the same sort of outcome, though in one a search found only a part of the path. Their r²SCAN+rVV10 barriers and other energies differed by a mean 0.018 eV (under 2%), and by at most 0.05 eV but for two reaction energies (0.13 and 0.28 eV), whose searches probably found different products. The other 2 weren't compared. RPBE has no dispersion term, so can put a state that dispersion binds, as it does a large adsorbed molecule, far too high. The methods' agreement is therefore also counted without it. A value “on a cluster” is a hybrid's on the slab, corrected to the named method on a cluster that is cut from it, and so isn't independent of that hybrid's."], "members": [{"member": "amorphous SiO₂ with 4.1 OH per nm²; site 1; (*O)SiF₃; bond to *O (a back bond)", "note": "Its own record lists a doubt.", "r²SCAN+rVV10": 2.04, "CCSD(T) on a cluster": 2.27, "HSE06-D3(BJ)": 2.21, "rev-vdW-DF2": 1.98, "RPBE": 2.24, "ωB97M-V on a cluster": 2.12}, {"member": "α-cristobalite SiO₂(101) with 4.9 single silanols per nm²; site 1; (*O)SiF₃; bond to *O (a back bond)", "r²SCAN+rVV10": 2.39, "CCSD(T) on a cluster": 2.73, "HSE06-D3(BJ)": 2.73, "rev-vdW-DF2": 2.41, "RPBE": 3.32, "ωB97M-V on a cluster": 2.54}], "agreement": {"margin": 0.03, "all methods but CCSD(T) on a cluster and RPBE and ωB97M-V on a cluster": {"on_each_member's_sign": {"agree": 2, "disagree": 0}, "on_each_pair's_order": {"agree": 1, "disagree": 0}}, "all methods": {"on_each_member's_sign": {"agree": 2, "disagree": 0}, "on_each_pair's_order": {"agree": 1, "disagree": 0}}, "HSE06-D3(BJ) against r²SCAN+rVV10": {"on_each_member's_sign": {"agree": 2, "disagree": 0}, "on_each_pair's_order": {"agree": 1, "disagree": 0}, "mean_difference": 0.255, "mean_absolute_difference_as_percent_of_the_mean_size": 11.5, "mean_absolute_difference_in_changes_between_members_as_percent_of_their_mean_size": 48.6}, "rev-vdW-DF2 against r²SCAN+rVV10": {"on_each_member's_sign": {"agree": 2, "disagree": 0}, "on_each_pair's_order": {"agree": 1, "disagree": 0}, "mean_difference": -0.02, "mean_absolute_difference_as_percent_of_the_mean_size": 1.8, "mean_absolute_difference_in_changes_between_members_as_percent_of_their_mean_size": 22.9}, "CCSD(T) on a cluster against r²SCAN+rVV10": {"on_each_member's_sign": {"agree": 2, "disagree": 0}, "on_each_pair's_order": {"agree": 1, "disagree": 0}, "mean_difference": 0.285, "mean_absolute_difference_as_percent_of_the_mean_size": 12.9, "mean_absolute_difference_in_changes_between_members_as_percent_of_their_mean_size": 31.4}, "RPBE against r²SCAN+rVV10": {"on_each_member's_sign": {"agree": 2, "disagree": 0}, "on_each_pair's_order": {"agree": 1, "disagree": 0}, "mean_difference": 0.565, "mean_absolute_difference_as_percent_of_the_mean_size": 25.5, "mean_absolute_difference_in_changes_between_members_as_percent_of_their_mean_size": 208.6}, "ωB97M-V on a cluster against r²SCAN+rVV10": {"on_each_member's_sign": {"agree": 2, "disagree": 0}, "on_each_pair's_order": {"agree": 1, "disagree": 0}, "mean_difference": 0.115, "mean_absolute_difference_as_percent_of_the_mean_size": 5.2, "mean_absolute_difference_in_changes_between_members_as_percent_of_their_mean_size": 20.0}}}, {"quantity": "the largest rise on the whole way from the reactants to the products, any desorption included, in eV", "methods_and_checks": ["Plane-wave PAW DFT on slabs in VASP 6.6.1, with no zero-point terms. A learned potential proposed the structures, r²SCAN+rVV10 converged them, and any other method is a single point on those. Where 17 saddles from the same search were set against experiments, mostly for small molecules on silicon and metals, r²SCAN+rVV10's energy from the gas was off by 0.38 eV on average (70% of their mean size), and too low in 16. Against seven measured activation energies of eliminations from silanes, halodisilanes and germanes in the gas, r²SCAN+rVV10 with zero-point terms was off by 0.18 eV on average (8%), and missed our mark on the changes between like reactions (0.28 eV off, or about 100% of their mean size). On those molecules ωB97M-V (7%) and CCSD(T) (5%) met our marks. The highest step of one atom's removal didn't predict the measured activation energies of eight whole etches of Si and SiO₂, and missed our mark. Three of those, all by halogens or their atoms, had a stage for which no path to a stable product was found, and the other five were off by 0.8 eV on average (about 80%). These checks, and any counts of repeated searches, are from calculations in our DFT code, another code. The quickest 26 of 28 steps that were searched afresh in both codes had the same sort of outcome, though in one a search found only a part of the path. Their r²SCAN+rVV10 barriers and other energies differed by a mean 0.018 eV (under 2%), and by at most 0.05 eV but for two reaction energies (0.13 and 0.28 eV), whose searches probably found different products. The other 2 weren't compared. RPBE has no dispersion term, so can put a state that dispersion binds, as it does a large adsorbed molecule, far too high. The methods' agreement is therefore also counted without it. A value “on a cluster” is a hybrid's on the slab, corrected to the named method on a cluster that is cut from it, and so isn't independent of that hybrid's."], "members": [{"member": "amorphous SiO₂ with 4.1 OH per nm²; site 1; (*O)SiF₃; bond to *O (a back bond)", "note": "Its own record lists a doubt.", "r²SCAN+rVV10": 2.04, "CCSD(T) on a cluster": 2.27, "HSE06-D3(BJ)": 2.21, "rev-vdW-DF2": 1.98, "RPBE": 2.44, "ωB97M-V on a cluster": 2.12}, {"member": "α-cristobalite SiO₂(101) with 4.9 single silanols per nm²; site 1; (*O)SiF₃; bond to *O (a back bond)", "r²SCAN+rVV10": 2.39, "CCSD(T) on a cluster": 2.73, "HSE06-D3(BJ)": 2.73, "rev-vdW-DF2": 2.41, "RPBE": 3.32, "ωB97M-V on a cluster": 2.54}], "agreement": {"margin": 0.03, "all methods but CCSD(T) on a cluster and RPBE and ωB97M-V on a cluster": {"on_each_member's_sign": {"agree": 2, "disagree": 0}, "on_each_pair's_order": {"agree": 1, "disagree": 0}}, "all methods": {"on_each_member's_sign": {"agree": 2, "disagree": 0}, "on_each_pair's_order": {"agree": 1, "disagree": 0}}, "HSE06-D3(BJ) against r²SCAN+rVV10": {"on_each_member's_sign": {"agree": 2, "disagree": 0}, "on_each_pair's_order": {"agree": 1, "disagree": 0}, "mean_difference": 0.255, "mean_absolute_difference_as_percent_of_the_mean_size": 11.5, "mean_absolute_difference_in_changes_between_members_as_percent_of_their_mean_size": 48.6}, "rev-vdW-DF2 against r²SCAN+rVV10": {"on_each_member's_sign": {"agree": 2, "disagree": 0}, "on_each_pair's_order": {"agree": 1, "disagree": 0}, "mean_difference": -0.02, "mean_absolute_difference_as_percent_of_the_mean_size": 1.8, "mean_absolute_difference_in_changes_between_members_as_percent_of_their_mean_size": 22.9}, "CCSD(T) on a cluster against r²SCAN+rVV10": {"on_each_member's_sign": {"agree": 2, "disagree": 0}, "on_each_pair's_order": {"agree": 1, "disagree": 0}, "mean_difference": 0.285, "mean_absolute_difference_as_percent_of_the_mean_size": 12.9, "mean_absolute_difference_in_changes_between_members_as_percent_of_their_mean_size": 31.4}, "RPBE against r²SCAN+rVV10": {"on_each_member's_sign": {"agree": 2, "disagree": 0}, "on_each_pair's_order": {"agree": 1, "disagree": 0}, "mean_difference": 0.665, "mean_absolute_difference_as_percent_of_the_mean_size": 30.0, "mean_absolute_difference_in_changes_between_members_as_percent_of_their_mean_size": 151.4}, "ωB97M-V on a cluster against r²SCAN+rVV10": {"on_each_member's_sign": {"agree": 2, "disagree": 0}, "on_each_pair's_order": {"agree": 1, "disagree": 0}, "mean_difference": 0.115, "mean_absolute_difference_as_percent_of_the_mean_size": 5.2, "mean_absolute_difference_in_changes_between_members_as_percent_of_their_mean_size": 20.0}}}, {"quantity": "the saddle's energy from the gas, in eV", "methods_and_checks": ["Plane-wave PAW DFT on slabs in VASP 6.6.1, with no zero-point terms. A learned potential proposed the structures, r²SCAN+rVV10 converged them, and any other method is a single point on those. Where 17 saddles from the same search were set against experiments, mostly for small molecules on silicon and metals, r²SCAN+rVV10's energy from the gas was off by 0.38 eV on average (70% of their mean size), and too low in 16. Against seven measured activation energies of eliminations from silanes, halodisilanes and germanes in the gas, r²SCAN+rVV10 with zero-point terms was off by 0.18 eV on average (8%), and missed our mark on the changes between like reactions (0.28 eV off, or about 100% of their mean size). On those molecules ωB97M-V (7%) and CCSD(T) (5%) met our marks. The highest step of one atom's removal didn't predict the measured activation energies of eight whole etches of Si and SiO₂, and missed our mark. Three of those, all by halogens or their atoms, had a stage for which no path to a stable product was found, and the other five were off by 0.8 eV on average (about 80%). These checks, and any counts of repeated searches, are from calculations in our DFT code, another code. The quickest 26 of 28 steps that were searched afresh in both codes had the same sort of outcome, though in one a search found only a part of the path. Their r²SCAN+rVV10 barriers and other energies differed by a mean 0.018 eV (under 2%), and by at most 0.05 eV but for two reaction energies (0.13 and 0.28 eV), whose searches probably found different products. The other 2 weren't compared. RPBE has no dispersion term, so can put a state that dispersion binds, as it does a large adsorbed molecule, far too high. The methods' agreement is therefore also counted without it. A value “on a cluster” is a hybrid's on the slab, corrected to the named method on a cluster that is cut from it, and so isn't independent of that hybrid's."], "members": [{"member": "amorphous SiO₂ with 4.1 OH per nm²; site 1; (*O)SiF₃; bond to *O (a back bond)", "note": "Its own record lists a doubt.", "r²SCAN+rVV10": 1.66, "CCSD(T) on a cluster": 1.98, "HSE06-D3(BJ)": 1.93, "rev-vdW-DF2": 1.7, "RPBE": 2.44, "ωB97M-V on a cluster": 1.82}, {"member": "α-cristobalite SiO₂(101) with 4.9 single silanols per nm²; site 1; (*O)SiF₃; bond to *O (a back bond)", "r²SCAN+rVV10": 1.95, "CCSD(T) on a cluster": 2.39, "HSE06-D3(BJ)": 2.39, "rev-vdW-DF2": 2.05, "RPBE": 3.35, "ωB97M-V on a cluster": 2.21}], "agreement": {"margin": 0.03, "all methods but CCSD(T) on a cluster and RPBE and ωB97M-V on a cluster": {"on_each_member's_sign": {"agree": 2, "disagree": 0}, "on_each_pair's_order": {"agree": 1, "disagree": 0}}, "all methods": {"on_each_member's_sign": {"agree": 2, "disagree": 0}, "on_each_pair's_order": {"agree": 1, "disagree": 0}}, "HSE06-D3(BJ) against r²SCAN+rVV10": {"on_each_member's_sign": {"agree": 2, "disagree": 0}, "on_each_pair's_order": {"agree": 1, "disagree": 0}, "mean_difference": 0.355, "mean_absolute_difference_as_percent_of_the_mean_size": 19.7, "mean_absolute_difference_in_changes_between_members_as_percent_of_their_mean_size": 58.6}, "rev-vdW-DF2 against r²SCAN+rVV10": {"on_each_member's_sign": {"agree": 2, "disagree": 0}, "on_each_pair's_order": {"agree": 1, "disagree": 0}, "mean_difference": 0.07, "mean_absolute_difference_as_percent_of_the_mean_size": 3.9, "mean_absolute_difference_in_changes_between_members_as_percent_of_their_mean_size": 20.7}, "CCSD(T) on a cluster against r²SCAN+rVV10": {"on_each_member's_sign": {"agree": 2, "disagree": 0}, "on_each_pair's_order": {"agree": 1, "disagree": 0}, "mean_difference": 0.38, "mean_absolute_difference_as_percent_of_the_mean_size": 21.1, "mean_absolute_difference_in_changes_between_members_as_percent_of_their_mean_size": 41.4}, "RPBE against r²SCAN+rVV10": {"on_each_member's_sign": {"agree": 2, "disagree": 0}, "on_each_pair's_order": {"agree": 1, "disagree": 0}, "mean_difference": 1.09, "mean_absolute_difference_as_percent_of_the_mean_size": 60.4, "mean_absolute_difference_in_changes_between_members_as_percent_of_their_mean_size": 213.8}, "ωB97M-V on a cluster against r²SCAN+rVV10": {"on_each_member's_sign": {"agree": 2, "disagree": 0}, "on_each_pair's_order": {"agree": 1, "disagree": 0}, "mean_difference": 0.21, "mean_absolute_difference_as_percent_of_the_mean_size": 11.6, "mean_absolute_difference_in_changes_between_members_as_percent_of_their_mean_size": 34.5}}}, {"quantity": "the adsorption energy, in eV", "methods_and_checks": ["Plane-wave PAW DFT on slabs in VASP 6.6.1, with no zero-point terms. A learned potential proposed the structures, r²SCAN+rVV10 converged them, and any other method is a single point on those. Where 17 saddles from the same search were set against experiments, mostly for small molecules on silicon and metals, r²SCAN+rVV10's energy from the gas was off by 0.38 eV on average (70% of their mean size), and too low in 16. Against seven measured activation energies of eliminations from silanes, halodisilanes and germanes in the gas, r²SCAN+rVV10 with zero-point terms was off by 0.18 eV on average (8%), and missed our mark on the changes between like reactions (0.28 eV off, or about 100% of their mean size). On those molecules ωB97M-V (7%) and CCSD(T) (5%) met our marks. The highest step of one atom's removal didn't predict the measured activation energies of eight whole etches of Si and SiO₂, and missed our mark. Three of those, all by halogens or their atoms, had a stage for which no path to a stable product was found, and the other five were off by 0.8 eV on average (about 80%). These checks, and any counts of repeated searches, are from calculations in our DFT code, another code. The quickest 26 of 28 steps that were searched afresh in both codes had the same sort of outcome, though in one a search found only a part of the path. Their r²SCAN+rVV10 barriers and other energies differed by a mean 0.018 eV (under 2%), and by at most 0.05 eV but for two reaction energies (0.13 and 0.28 eV), whose searches probably found different products. The other 2 weren't compared. RPBE has no dispersion term, so can put a state that dispersion binds, as it does a large adsorbed molecule, far too high. The methods' agreement is therefore also counted without it. A value “on a cluster” is a hybrid's on the slab, corrected to the named method on a cluster that is cut from it, and so isn't independent of that hybrid's."], "members": [{"member": "amorphous SiO₂ with 4.1 OH per nm²; site 1; (*O)SiF₃; bond to *O (a back bond)", "note": "Its own record lists a doubt.", "r²SCAN+rVV10": -0.38, "CCSD(T) on a cluster": -0.29, "HSE06-D3(BJ)": -0.28, "rev-vdW-DF2": -0.28, "RPBE": 0.2, "ωB97M-V on a cluster": -0.3}, {"member": "α-cristobalite SiO₂(101) with 4.9 single silanols per nm²; site 1; (*O)SiF₃; bond to *O (a back bond)", "r²SCAN+rVV10": -0.44, "CCSD(T) on a cluster": -0.33, "HSE06-D3(BJ)": -0.34, "rev-vdW-DF2": -0.36, "RPBE": 0.02, "ωB97M-V on a cluster": -0.33}], "agreement": {"margin": 0.03, "all methods but CCSD(T) on a cluster and RPBE and ωB97M-V on a cluster": {"on_each_member's_sign": {"agree": 2, "disagree": 0}, "on_each_pair's_order": {"agree": 1, "disagree": 0}}, "all methods": {"on_each_member's_sign": {"agree": 0, "disagree": 1, "too_close_to_tell": 1}, "on_each_pair's_order": {"agree": 0, "disagree": 0, "too_close_to_tell": 1}}, "HSE06-D3(BJ) against r²SCAN+rVV10": {"on_each_member's_sign": {"agree": 2, "disagree": 0}, "on_each_pair's_order": {"agree": 1, "disagree": 0}, "mean_difference": 0.1, "mean_absolute_difference_as_percent_of_the_mean_size": 24.4, "mean_absolute_difference_in_changes_between_members_as_percent_of_their_mean_size": 0.0}, "rev-vdW-DF2 against r²SCAN+rVV10": {"on_each_member's_sign": {"agree": 2, "disagree": 0}, "on_each_pair's_order": {"agree": 1, "disagree": 0}, "mean_difference": 0.09, "mean_absolute_difference_as_percent_of_the_mean_size": 22.0, "mean_absolute_difference_in_changes_between_members_as_percent_of_their_mean_size": 33.3}, "CCSD(T) on a cluster against r²SCAN+rVV10": {"on_each_member's_sign": {"agree": 2, "disagree": 0}, "on_each_pair's_order": {"agree": 1, "disagree": 0}, "mean_difference": 0.1, "mean_absolute_difference_as_percent_of_the_mean_size": 24.4, "mean_absolute_difference_in_changes_between_members_as_percent_of_their_mean_size": 33.3}, "RPBE against r²SCAN+rVV10": {"on_each_member's_sign": {"agree": 0, "disagree": 1, "too_close_to_tell": 1}, "on_each_pair's_order": {"agree": 1, "disagree": 0}, "mean_difference": 0.52, "mean_absolute_difference_as_percent_of_the_mean_size": 126.8, "mean_absolute_difference_in_changes_between_members_as_percent_of_their_mean_size": 200.0}, "ωB97M-V on a cluster against r²SCAN+rVV10": {"on_each_member's_sign": {"agree": 2, "disagree": 0}, "on_each_pair's_order": {"agree": 0, "disagree": 0, "too_close_to_tell": 1}, "mean_difference": 0.095, "mean_absolute_difference_as_percent_of_the_mean_size": 23.2, "mean_absolute_difference_in_changes_between_members_as_percent_of_their_mean_size": 50.0}}}, {"quantity": "the reaction energy, in eV", "methods_and_checks": ["Plane-wave PAW DFT on slabs in VASP 6.6.1, with no zero-point terms. A learned potential proposed the structures, r²SCAN+rVV10 converged them, and any other method is a single point on those. Where 17 saddles from the same search were set against experiments, mostly for small molecules on silicon and metals, r²SCAN+rVV10's energy from the gas was off by 0.38 eV on average (70% of their mean size), and too low in 16. Against seven measured activation energies of eliminations from silanes, halodisilanes and germanes in the gas, r²SCAN+rVV10 with zero-point terms was off by 0.18 eV on average (8%), and missed our mark on the changes between like reactions (0.28 eV off, or about 100% of their mean size). On those molecules ωB97M-V (7%) and CCSD(T) (5%) met our marks. The highest step of one atom's removal didn't predict the measured activation energies of eight whole etches of Si and SiO₂, and missed our mark. Three of those, all by halogens or their atoms, had a stage for which no path to a stable product was found, and the other five were off by 0.8 eV on average (about 80%). These checks, and any counts of repeated searches, are from calculations in our DFT code, another code. The quickest 26 of 28 steps that were searched afresh in both codes had the same sort of outcome, though in one a search found only a part of the path. Their r²SCAN+rVV10 barriers and other energies differed by a mean 0.018 eV (under 2%), and by at most 0.05 eV but for two reaction energies (0.13 and 0.28 eV), whose searches probably found different products. The other 2 weren't compared. RPBE has no dispersion term, so can put a state that dispersion binds, as it does a large adsorbed molecule, far too high. The methods' agreement is therefore also counted without it. A value “on a cluster” is a hybrid's on the slab, corrected to the named method on a cluster that is cut from it, and so isn't independent of that hybrid's."], "members": [{"member": "amorphous SiO₂ with 4.1 OH per nm²; site 1; (*O)SiF₃; bond to *O (a back bond)", "note": "Its own record lists a doubt. It's to the lowest product found. The path's own is +0.14 eV in r²SCAN+rVV10.", "r²SCAN+rVV10": -0.1, "HSE06-D3(BJ)": -0.05, "rev-vdW-DF2": -0.14, "RPBE": -0.18}, {"member": "α-cristobalite SiO₂(101) with 4.9 single silanols per nm²; site 1; (*O)SiF₃; bond to *O (a back bond)", "note": "It's to the lowest product found. The path's own is -0.02 eV in r²SCAN+rVV10.", "r²SCAN+rVV10": -0.12, "HSE06-D3(BJ)": -0.05, "rev-vdW-DF2": -0.18, "RPBE": -0.29}], "agreement": {"margin": 0.03, "all methods but RPBE": {"on_each_member's_sign": {"agree": 2, "disagree": 0}, "on_each_pair's_order": {"agree": 0, "disagree": 0, "too_close_to_tell": 1}}, "all methods": {"on_each_member's_sign": {"agree": 2, "disagree": 0}, "on_each_pair's_order": {"agree": 0, "disagree": 0, "too_close_to_tell": 1}}, "HSE06-D3(BJ) against r²SCAN+rVV10": {"on_each_member's_sign": {"agree": 2, "disagree": 0}, "on_each_pair's_order": {"agree": 0, "disagree": 0, "too_close_to_tell": 1}, "mean_difference": 0.06, "mean_absolute_difference_as_percent_of_the_mean_size": 54.5, "mean_absolute_difference_in_changes_between_members_as_percent_of_their_mean_size": null}, "rev-vdW-DF2 against r²SCAN+rVV10": {"on_each_member's_sign": {"agree": 2, "disagree": 0}, "on_each_pair's_order": {"agree": 0, "disagree": 0, "too_close_to_tell": 1}, "mean_difference": -0.05, "mean_absolute_difference_as_percent_of_the_mean_size": 45.5, "mean_absolute_difference_in_changes_between_members_as_percent_of_their_mean_size": null}, "RPBE against r²SCAN+rVV10": {"on_each_member's_sign": {"agree": 2, "disagree": 0}, "on_each_pair's_order": {"agree": 0, "disagree": 0, "too_close_to_tell": 1}, "mean_difference": -0.125, "mean_absolute_difference_as_percent_of_the_mean_size": 113.6, "mean_absolute_difference_in_changes_between_members_as_percent_of_their_mean_size": null}}}]}